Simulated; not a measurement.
{"formula": "TlAsF6", "space_group": "R-3", "property": "Seebeck coefficient against doping and temperature", "of": {"carriers": "holes"}, "method": {"name": "Boltzmann equation at a constant relaxation time, on HSE06's bands with spin–orbit coupling, as our own script fitted them to its levels and r²SCAN's", "program": "The DFT code and BoltzTraP2 26.3.1", "known_error": "In our only tests with gaps over 1 eV in r²SCAN, on three oxides and TiCoSb, whose gaps reach 2.2 eV, it fell short of all 14 measured coefficients, typically by a third."}, "notes": ["BoltzTraP2 interpolated the bands from 381 k-points that symmetry leaves distinct, and misses further points near the edges by about 1 meV.", "Each mass is that of one parabolic band with as many holes and the same conductivity or Seebeck coefficient.", "The values without an axis are for grains of all orientations side by side.", "While one sign of carrier conducts, the coefficient depends on how the relaxation time changes with energy, and not on its length. The second set of values has scattering in proportion to the density of states, which in doped crystals missed measurements by more, nearly always falling short, and sometimes had the wrong sign.", "Doping only moves the Fermi level in the static crystal's bands, which is crude at 10²¹ per cm³. Phonon drag and polarons are left out, and whether the crystal can be so doped or so heated isn't calculated.", "The remaining notes are on the crystal's structure and ground state.", "Without spin–orbit coupling, the gap in r²SCAN of a halide of Tl or Pb is typically about 10% too narrow.", "With spin–orbit coupling a gap in r²SCAN is usually too narrow, so it needn't be nearer the real one than the gap without."], "caution": "Some of these results are doubtful; see the notes after them.", "structure": {"cell": {"a": 7.471, "c": 7.524}, "sites": [["Tl", "3a", 0, 0, 0], ["As", "3b", 0, 0, 0.5], ["F", "18f", 0.0585, 0.2118, 0.635]], "relaxed_in": "r²SCAN", "starting_structure": "a calculated one from the Materials Project"}, "values": {"net_doping_per_cm3": [1e+18, 1e+19, 1e+20, 1e+21], "seebeck_coefficient_microvolt_per_K": {"300 K": [781, 582, 384, 187], "600 K": [830, 632, 433, 234], "900 K": [850, 652, 453, 253]}, "seebeck_coefficient_with_scattering_by_density_of_states_microvolt_per_K": {"300 K": [765, 567, 369, 175], "600 K": [858, 660, 462, 269], "900 K": [911, 713, 514, 319]}, "seebeck_coefficient_by_axis_microvolt_per_K": {"a": {"300 K": [788, 589, 391, 194], "600 K": [835, 636, 438, 238], "900 K": [852, 654, 455, 255]}, "c": {"300 K": [769, 571, 372, 175], "600 K": [822, 623, 425, 226], "900 K": [845, 647, 448, 249]}}, "conductivity_over_relaxation_time_1e18_per_ohm_m_s": {"300 K": [0.0066, 0.066, 0.66, 6.3], "600 K": [0.0054, 0.053, 0.53, 5.1], "900 K": [0.0046, 0.046, 0.46, 4.5]}, "conductivity_over_relaxation_time_by_axis_1e18_per_ohm_m_s": {"a": {"300 K": [0.0062, 0.062, 0.62, 6.0], "600 K": [0.0053, 0.053, 0.53, 5.1], "900 K": [0.0046, 0.046, 0.46, 4.5]}, "c": {"300 K": [0.0074, 0.074, 0.73, 6.8], "600 K": [0.0055, 0.055, 0.54, 5.2], "900 K": [0.0046, 0.046, 0.46, 4.4]}}, "fermi_level_below_the_valence_band_top_eV": {"300 K": [-0.18, -0.12, -0.06, 0.0], "600 K": [-0.41, -0.29, -0.17, -0.04], "900 K": [-0.65, -0.47, -0.29, -0.1]}, "conductivity_mass_in_electron_masses": {"300 K": [4.3, 4.3, 4.3, 4.5], "600 K": [5.3, 5.3, 5.3, 5.5], "900 K": [6.1, 6.1, 6.1, 6.3]}, "seebeck_mass_in_electron_masses": {"300 K": [9.3, 9.3, 9.2, 8.6], "600 K": [6.8, 6.8, 6.8, 6.4], "900 K": [5.3, 5.3, 5.2, 5.0]}, "highest_power_factor_over_relaxation_time_1e10_W_per_m_K2_s": {"300 K": 22, "600 K": 28, "900 K": 28}, "doping_at_that_power_factor_per_cm3": {"300 K": 1e+21, "600 K": 1e+21, "900 K": 1e+21}, "seebeck_coefficient_at_that_power_factor_microvolt_per_K": {"300 K": 187, "600 K": 234, "900 K": 253}, "gap_of_these_bands_eV": 6.14}, "ground_state": {"method": "r²SCAN", "program": "dft", "energy_above_hull_meV_per_atom": 0, "magnetic_order": "none"}, "notes_on_the_results": {"notes": ["The bands are r²SCAN's, corrected by a fit to HSE06's own levels at 50 k-points. Near the edges the fit misses a point that is left out of it by about 2 meV, on average.", "The bands have a gap of 6.14 eV, against a gap of 5.34 eV in r²SCAN with spin–orbit coupling.", "Within 0.3 eV of their top, the valence bands have maxima at a point near k = (0.11, 0.54, 0.57) (one valley). Here k is in the reciprocal axes of the conventional cell. Valleys with a barrier of under 15 meV between them count as one.", "The highest power factor is sought among the dopings of 10¹⁷ to 10²¹ per cm³ that give the coefficient the carriers' own sign, and leave the Fermi level within 0.5 eV of the gap. At 300, 600 and 900 K it is still rising at one of those limits."]}, "run_times": {"this_property": ["r²SCAN+SOC single point with band energies, 5 runs (8 atoms, 81 k-points): from 8 s (bands at 60 k-points) to 14 s (bands at 135 k-points) on 16 vCPUs (Intel Xeon), summing to 58 s.", "r²SCAN+SOC single point with band energies, 2 runs (8 atoms, 81 k-points): 14 s (bands at 12 k-points) and 15 s (bands at 10 k-points) on 4 vCPUs (Intel Xeon).", "Gaussian-process model of a hybrid's correction to the bands, 3 runs: 1 to 2 s each on 4 vCPUs (AMD EPYC), summing to 4 s.", "HSE06+SOC single point with band energies, 2 runs (8 atoms, 54 k-points, light settings): 92 s (bands at 17 k-points) and 2.1 min (bands at 21 k-points) on 16 vCPUs (Intel Xeon).", "BoltzTraP2, band interpolation and Boltzmann transport (8 atoms, 2 bands, 381 irreducible k-points): 5 s on 4 vCPUs (AMD EPYC).", "BoltzTraP2, band interpolation and search for valleys (8 atoms, 2 bands, 381 irreducible k-points): 4 s on 4 vCPUs (AMD EPYC).", "Together these used 77 vCPU-minutes."]}}